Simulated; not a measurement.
{"formula": "Rb2TeO3", "space_group": "C2/m", "property": "electronic permittivity and Born charges", "method": {"name": "HSE06 perturbation theory, with the ions held, on the structure from r²SCAN", "program": "dft", "known_error": "In our tests of HSE06 on 19 crystals without moments, the electronic permittivity was typically 2% from the measured one, and at worst 35% too low."}, "notes": ["The indices and the reflectance, at normal incidence, hold well below the gap and above the vibrations, and the polarisability is by Clausius and Mossotti's relation. A single permittivity is a mean over directions, and the single index and the reflectance follow from the mean electronic permittivity. The principal indices are listed lowest first, and the birefringence is their spread.", "Tensors have x along a and y in the plane of a and b, and a Born tensor is that of the atom at its site's listed position, with a row for each direction of the field. An element's sites are numbered in the structure's order.", "The values leave out spin–orbit coupling.", "The remaining notes are on the crystal's structure and ground state.", "A real form can lie above another if it is made at high pressure or temperature. DFT can also misrank two forms, as r²SCAN puts rutile above anatase, and hcp Co above bcc.", "The gap in r²SCAN is typically 20 to 30% too narrow, by our tests."], "caution": "Some of these results are doubtful; see the notes after them.", "values": {"electronic_permittivity": 2.59, "refractive_index": 1.61, "principal_refractive_indices": [1.586, 1.62, 1.625], "birefringence": 0.038, "reflectance_below_the_gap": 0.055, "electronic_polarisability_Å3_per_formula_unit": 11.6, "electronic_permittivity_tensor": [[2.63, 0, 0], [0, 2.64, 0], [0, 0, 2.52]], "born_charges_e": [{"site": "Rb1", "mean": 1.26, "tensor": [[1.34, 0, -0.03], [0, 1.24, 0], [0.02, 0, 1.19]]}, {"site": "Rb2", "mean": 1.38, "tensor": [[1.43, 0, 0.01], [0, 1.31, 0], [-0.08, 0, 1.4]]}, {"site": "Rb3", "mean": 1.2, "tensor": [[1.1, 0, 0.04], [0, 1.22, 0], [0.07, 0, 1.28]]}, {"site": "Te", "mean": 2.01, "tensor": [[2.24, 0, -0.08], [0, 2.39, 0], [-0.12, 0, 1.39]]}, {"site": "O1", "mean": -1.51, "tensor": [[-2.23, 0, -0.52], [0, -1.09, 0], [-0.01, 0, -1.22]]}, {"site": "O2", "mean": -1.51, "tensor": [[-1.25, -0.45, 0.28], [-0.39, -1.9, 0.62], [0.04, 0.18, -1.38]]}]}, "structure": {"cell": {"a": 11.636, "b": 6.448, "c": 7.506, "beta": 93.78}, "sites": [["Rb", "2a", 0, 0, 0], ["Rb", "2c", 0, 0, 0.5], ["Rb", "4i", 0.3187, 0, 0.3663], ["Te", "4i", 0.3353, 0, 0.8452], ["O", "4i", 0.1822, 0, 0.7594], ["O", "8j", 0.1095, 0.2775, 0.2812]], "relaxed_in": "r²SCAN", "starting_structure": "a calculated one from the Materials Project"}, "ground_state": {"method": "r²SCAN", "program": "dft", "energy_above_hull_meV_per_atom": 11, "magnetic_order": "none"}, "notes_on_the_results": {"notes": ["The structure's stability wasn't tested in HSE06. In r²SCAN a vibration at Γ is imaginary, at 56i cm⁻¹.", "The remaining notes are on the crystal's structure and ground state.", "The crystal lies 11 meV per atom above another structure of this formula, one built by analogy with a form of K₂TeO₃, in space group P-3."]}, "run_times": {"this_property": ["HSE06 single point (12 atoms, 15 k-points): 11 s on 16 vCPUs (AMD EPYC).", "HSE06 DFPT permittivity and Born charges with their ground state (12 atoms, 15 k-points, further k-points of its own for the field's response): 43 s on 16 vCPUs (AMD EPYC).", "Together these used 14 vCPU-minutes."]}}